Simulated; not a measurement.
{"formula": "KN3", "space_group": "I4/mcm", "property": "the electronic and static permittivities, Born charges and optical vibrations at Γ", "method": {"name": "the dielectric response, starting from the crystal as relaxed in r²SCANh", "program": "our DFT code", "run_in": "r²SCANh", "as_run": ["Our DFT code calculated the response to a field and the vibrations at Γ by perturbation theory in r²SCANh, for the relaxed crystal."], "by_quantity": ["birefringence: r²SCANh, of the electrons alone, at long wavelengths; in size", "refractive index: r²SCANh, of the electrons alone, at long wavelengths"], "in_general": "Perturbation theory gives the electronic permittivity and, except in most magnets, the Born charges. Where it can't take the ground state's functional, another stands in. Harmonic vibrations give the ions' part. Against measurements, r²SCAN's electronic permittivity was typically 5% off (HSE06's 2%), at worst 31% high or 66% low, and the top frequency 3%. Across 120 crystals, r²SCAN's static permittivity was typically 4% off below 20, and 21% above. Our DFT code gives the electrons' response and force constants. A repeat uses VASP. Our own scripts take slopes where runs give only forces or Berry phases, impose symmetry and sum rules, find the modes, and apply Gonze and Lee's formulas."}, "notes": ["Our DFT code calculated the response to a field and the vibrations at Γ by perturbation theory in r²SCANh, for the relaxed crystal."], "values": {"electronic_permittivity": 2.44, "static_permittivity": 5.2, "refractive_index": 1.563, "birefringence": 0.219, "lowest_optical_vibration_at_Γ_in_cm⁻¹": 103, "highest_vibration_at_Γ_without_the_longitudinal_shift_in_cm⁻¹": 2135, "highest_vibration_at_Γ_with_the_longitudinal_shift_in_cm⁻¹": 2201}, "structure": {"cell": {"a": 6.092, "c": 7.012}, "sites": [["K", "4a", 0, 0, 0.25], ["N", "4d", 0, 0.5, 0], ["N", "8h", 0.1359, 0.6359, 0]], "relaxed_in": "r²SCANh", "starting_structure": "a measured one from the Crystallography Open Database"}, "notes_on_the_results": {"notes": ["Electronic permittivity ε∞, with the ions held: 2.66 in the plane of a and b and 2.00 along c, with a mean of 2.44. Well below the gap and above the vibrations, the mean gives a refractive index of 1.563, and the birefringence is 0.219, with the lower index for a field along c.", "Born charges in e, as means over directions: K +1.20, N1 +1.29 (principal values −0.07, 0.00 and +3.93), N2 −1.24 (principal values −2.56, −0.62 and −0.54).", "Static permittivity, with the ions free and the cell held: 5.58 in the plane of a and b and 4.42 along c, with a mean of 5.19. Of the 2.75 that the ions add to the mean, 1.45 comes from the vibration at 140 cm⁻¹ (kinetic energy 63% N and 37% K), 0.80 from that at 142 cm⁻¹ (52% K and 48% N) and 0.36 from that at 171 cm⁻¹ (85% N and 15% K). The polar vibrations' mean frequency, weighted by what each adds and taken over inverse squares, is 147 cm⁻¹.", "Optical vibrations at Γ, without the longitudinal shift, in cm⁻¹: 103, 109 (×2), 140* (×2), 142*, 148, 155 (×2), 169, 171* (×2), 216, 678*, 684, 685* (×2), 1397, 1399, 2135* (×2). Those marked * are infrared-active. The lowest one's kinetic energy is 100% N, and the highest one's 100% N. With the field that a long polar wave brings, the highest frequency in any direction is 2201 cm⁻¹."]}, "run_times": {"this_calculation": ["Our DFT code, r²SCANh DFPT Γ-point phonons with their ground state (8 atoms, 4×4×4 k-mesh): 1.9 min on 16 vCPUs (AMD EPYC).", "Our DFT code, r²SCANh single point (8 atoms, 16 k-points): 3 s on 16 vCPUs (AMD EPYC).", "Our DFT code, r²SCANh DFPT permittivity and Born charges with their ground state (8 atoms, 16 k-points): 26 s on 16 vCPUs (AMD EPYC).", "Together these used 39 vCPU-minutes."]}}